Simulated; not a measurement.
{"formula": "Sr2Ir4SnAs3", "space_group": "P-4m2", "property": "orbital make-up of the electronic states", "method": {"name": "r²SCAN, with Löwdin's projections of the states", "program": "our DFT code", "known_error": "In our tests on 61 crystals, our DFT code and VASP agreed within 0.05 eV on a centre and 1 point on a share nine times in ten, but another choice of orbitals often changes a share by 10 to 60% of itself, and typically moves a centre by 0.1 eV, or by 0.3 for an early metal's d and 0.7 for a metal's p."}, "notes": ["Our DFT code projects the states on free atoms' orbitals, made orthogonal by Löwdin's method, and our own script averages over energy, so counts and shares are approximate.", "A shell's centre is the mean energy of the middle 80% of its filled states, over all its element's atoms, and its marks are the means around their 10% and 90% points. Its count includes its share of the bonds, so a formally empty shell has one too.", "Energies are from the Fermi level, and states are counted down to −12 eV, or −17 for Sn 5s, Sn 5p, As 4s and As 4p. A shell may have gaps between its marks, so its centre is a mean and needn't be a level. Weight in a distant band can pull a mark far out, and the centre too.", "Densities of states are of both spins, and are converged to about 5%, except beside narrow peaks and in dips. Those at the Fermi level are averaged over about 0.1 eV, so beside a steep edge they take in its tail.", "The rest of the states lies in shells that aren't named, such as most elements' outer s, or in no orbital, as between the atoms. Most metals' empty p shells aren't projected on, so their neighbours' counts and shares take in part of that weight.", "The empty d shell of Sr is projected on for the shares, and not for the counts.", "The d shell of Sr is wide enough to take in part of the neighbours' states, so its weight at the Fermi level can be too high.", "These states are calculated without spin–orbit coupling, which would split Ir 5d and Sn 5p."], "structure": {"cell": {"a": 4.296, "c": 10.524}, "sites": [["Sr", "2g", 0, 0.5, 0.2461], ["Ir", "1a", 0, 0, 0], ["Ir", "1b", 0.5, 0.5, 0], ["Ir", "2g", 0, 0.5, 0.6368], ["Sn", "1c", 0.5, 0.5, 0.5], ["As", "1d", 0, 0, 0.5], ["As", "2g", 0, 0.5, 0.8691]], "relaxed_in": "r²SCAN", "starting_structure": "a calculated one from the Alexandria database"}, "values": {"filled_shells": {"Ir 5d": {"electrons_per_atom": 8.1, "centre_eV": -3.01, "lower_mark_eV": -5.4, "upper_mark_eV": -1.2}, "Sn 5s": {"electrons_per_atom": 1.4, "centre_eV": -8.24, "lower_mark_eV": -10.5, "upper_mark_eV": -2.8}, "Sn 5p": {"electrons_per_atom": 2.7, "centre_eV": -3.96, "lower_mark_eV": null, "upper_mark_eV": -0.7}, "As 4s": {"electrons_per_atom": 1.6, "centre_eV": -12.27, "lower_mark_eV": -13.1, "upper_mark_eV": -6.2}, "As 4p": {"electrons_per_atom": 3.6, "centre_eV": -4.81, "lower_mark_eV": -6.8, "upper_mark_eV": -1.2}}, "states_at_the_fermi_level_per_eV_per_atom": 0.35, "mean_states_per_eV_per_atom_in_ranges_from_the_fermi_level": {"−1.5 to 0 eV": 0.48, "−0.3 to 0 eV": 0.38, "0 to 0.3 eV": 0.42, "0 to 1.5 eV": 0.48}, "shares_at_the_fermi_level_percent": {"Ir 5d": 44, "As 4p": 17, "Sr 4d": 14, "Sn 5p": 9, "As 4s": 5, "Sn 5s": 1, "the rest": 9}, "states_at_the_fermi_level_per_eV_per_atom_of_its_element": {"Sr 4d": 0.25, "Ir 5d": 0.39, "Sn 5s": 0.051, "Sn 5p": 0.31, "As 4s": 0.054, "As 4p": 0.2}}, "ground_state": {"method": "r²SCAN", "program": "our DFT code", "energy_above_hull_meV_per_atom": 98, "magnetic_order": "none"}, "notes_on_the_results": {"notes": ["Part of Sn 5p lies far down, among the s bands, which pull its lower mark down to −8.6 eV, so that isn't given as a value.", "Within 1.5 eV of the Fermi level the density of states, per eV and atom and averaged over about 0.1 eV, is highest (0.88) at +0.50 eV. It stays above half of that from +0.18 to +0.78 eV. Within 1.5 eV of the Fermi level it is lowest (0.25) at +1.15 eV."]}, "run_times": {"this_property": ["Our DFT code, r²SCAN single point with density of states, 2 runs (10 atoms, 256 k-points, 1,575-point k-mesh for the density of states): 27 to 41 s each on 16 vCPUs (AMD EPYC).", "Of these, the runs added for the analysis of the shells (methods run: r²SCAN) used 11 vCPU-minutes.", "Of these, the runs added for the analysis of the Fermi level (methods run: r²SCAN) used 7.2 vCPU-minutes.", "A calculation may also rest on runs that weren't added for it."]}}